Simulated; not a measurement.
{"series": "surface segregation, as the face changes (dopant: Si; its sublattice: cation sites; crystal: GaP; cover: none)", "what_changes": "the face", "about": "These values are gathered from the members' own records, and the series may have further members that aren't given here. A pair of members is compared in the methods that have both. The methods disagree on it if two put it in opposite orders, each by more than any stated margin, and it's otherwise too close to tell if one is within that margin. Signs are counted likewise. A percentage is null where the mean size is within the margin. Agreement between methods doesn't show that they're right.", "quantities": [{"quantity": "the segregation energy from a deep layer to the lowest site in the outermost layer of the atoms that it replaces, with any cover left in place, in eV", "methods_and_checks": ["Plane-wave PAW DFT on slabs in the DFT code, with no zero-point terms. The structures were relaxed with r²SCAN+rVV10, and any other method is a single point on those. This sort of step missed our check against measurements. Against 6 measured segregation enthalpies on Si(001) and Ge(001), r²SCAN+rVV10 was off by 0.29 eV on average (53% of their mean size), and too low in 4. On the same structures the error was 0.30 eV (53%) in HSE06-D3(BJ), 0.26 eV (47%) in rev-vdW-DF2, 0.28 eV (51%) in RPBE. Of 9 differences over 0.3 eV between those cases, r²SCAN+rVV10 had the right sign in 8, and was off by 0.39 eV (72%) on average. The references are all one laboratory's, from growth that may not have reached equilibrium, and no compound was checked. RPBE has no dispersion term, so can put a state that dispersion binds, as it does a large adsorbed molecule, far too high. The methods' agreement is therefore also counted without it. "], "members": [{"member": "(001)-2×4 with mixed dimers", "note": "Its own record lists a doubt. Its deep reference's carrier lies at the surface, so the value depends on that depth.", "r²SCAN+rVV10": -0.38, "HSE06-D3(BJ)": -0.44, "rev-vdW-DF2": -0.1, "RPBE": -0.14}, {"member": "(110)", "note": "On a finer k-mesh, r²SCAN+rVV10 gives -0.73 eV. The program warned of one of its states in HSE06-D3(BJ).", "r²SCAN+rVV10": -0.8, "HSE06-D3(BJ)": -0.86, "rev-vdW-DF2": -0.6, "RPBE": -0.66}], "agreement": {"margin": 0.03, "all methods but RPBE": {"on_each_member's_sign": {"agree": 2, "disagree": 0}, "on_each_pair's_order": {"agree": 1, "disagree": 0}}, "all methods": {"on_each_member's_sign": {"agree": 2, "disagree": 0}, "on_each_pair's_order": {"agree": 1, "disagree": 0}}, "HSE06-D3(BJ) against r²SCAN+rVV10": {"on_each_member's_sign": {"agree": 2, "disagree": 0}, "on_each_pair's_order": {"agree": 1, "disagree": 0}, "mean_difference": -0.06, "mean_absolute_difference_as_percent_of_the_mean_size": 10.2, "mean_absolute_difference_in_changes_between_members_as_percent_of_their_mean_size": 0.0}, "rev-vdW-DF2 against r²SCAN+rVV10": {"on_each_member's_sign": {"agree": 2, "disagree": 0}, "on_each_pair's_order": {"agree": 1, "disagree": 0}, "mean_difference": 0.24, "mean_absolute_difference_as_percent_of_the_mean_size": 40.7, "mean_absolute_difference_in_changes_between_members_as_percent_of_their_mean_size": 19.0}, "RPBE against r²SCAN+rVV10": {"on_each_member's_sign": {"agree": 2, "disagree": 0}, "on_each_pair's_order": {"agree": 1, "disagree": 0}, "mean_difference": 0.19, "mean_absolute_difference_as_percent_of_the_mean_size": 32.2, "mean_absolute_difference_in_changes_between_members_as_percent_of_their_mean_size": 23.8}}}, {"quantity": "the segregation energy from a deep layer to the lowest site in the second outermost layer of the atoms that it replaces, with any cover left in place, in eV", "methods_and_checks": ["Plane-wave PAW DFT on slabs in the DFT code, with no zero-point terms. The structures were relaxed with r²SCAN+rVV10, and any other method is a single point on those. This sort of step missed our check against measurements. Against 6 measured segregation enthalpies on Si(001) and Ge(001), r²SCAN+rVV10 was off by 0.29 eV on average (53% of their mean size), and too low in 4. On the same structures the error was 0.30 eV (53%) in HSE06-D3(BJ), 0.26 eV (47%) in rev-vdW-DF2, 0.28 eV (51%) in RPBE. Of 9 differences over 0.3 eV between those cases, r²SCAN+rVV10 had the right sign in 8, and was off by 0.39 eV (72%) on average. The references are all one laboratory's, from growth that may not have reached equilibrium, and no compound was checked. RPBE has no dispersion term, so can put a state that dispersion binds, as it does a large adsorbed molecule, far too high. The methods' agreement is therefore also counted without it. "], "members": [{"member": "(001)-2×4 with mixed dimers", "note": "Its own record lists a doubt. Its deep reference's carrier lies at the surface, so the value depends on that depth.", "r²SCAN+rVV10": -0.53, "HSE06-D3(BJ)": -0.56, "rev-vdW-DF2": -0.32, "RPBE": -0.37}, {"member": "(110)", "note": "On a finer k-mesh, r²SCAN+rVV10 gives -0.49 eV. The program warned of one of its states in HSE06-D3(BJ).", "r²SCAN+rVV10": -0.54, "HSE06-D3(BJ)": -0.58, "rev-vdW-DF2": -0.48, "RPBE": -0.5}], "agreement": {"margin": 0.03, "all methods but RPBE": {"on_each_member's_sign": {"agree": 2, "disagree": 0}, "on_each_pair's_order": {"agree": 0, "disagree": 0, "too_close_to_tell": 1}}, "all methods": {"on_each_member's_sign": {"agree": 2, "disagree": 0}, "on_each_pair's_order": {"agree": 0, "disagree": 0, "too_close_to_tell": 1}}, "HSE06-D3(BJ) against r²SCAN+rVV10": {"on_each_member's_sign": {"agree": 2, "disagree": 0}, "on_each_pair's_order": {"agree": 0, "disagree": 0, "too_close_to_tell": 1}, "mean_difference": -0.035, "mean_absolute_difference_as_percent_of_the_mean_size": 6.5, "mean_absolute_difference_in_changes_between_members_as_percent_of_their_mean_size": null}, "rev-vdW-DF2 against r²SCAN+rVV10": {"on_each_member's_sign": {"agree": 2, "disagree": 0}, "on_each_pair's_order": {"agree": 0, "disagree": 0, "too_close_to_tell": 1}, "mean_difference": 0.135, "mean_absolute_difference_as_percent_of_the_mean_size": 25.2, "mean_absolute_difference_in_changes_between_members_as_percent_of_their_mean_size": null}, "RPBE against r²SCAN+rVV10": {"on_each_member's_sign": {"agree": 2, "disagree": 0}, "on_each_pair's_order": {"agree": 0, "disagree": 0, "too_close_to_tell": 1}, "mean_difference": 0.1, "mean_absolute_difference_as_percent_of_the_mean_size": 18.7, "mean_absolute_difference_in_changes_between_members_as_percent_of_their_mean_size": null}}}]}